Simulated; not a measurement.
{"material": "amorphous Hf₀.₇Ga₀.₃O₁.₈₅ on monolayer MoS₂", "family": "amorphous insulators on monolayer channels", "design": {"channel": "MoS2", "host": "Hf", "guest": "Ga", "share": 0.3, "nitrogen": 0}, "what": "one periodic stack of amorphous Hf₀.₇Ga₀.₃O₁.₈₅ and monolayer MoS₂, with two interfaces", "formula": "Ga12Hf28Mo12H8O78S24", "method": "A stack is periodic, with one perfect trigonal prismatic sheet of 12 formula units between the two faces of a film of the insulator. The film was melted and quenched alone by the learned potential PET-MAD, with every mass set to 25 u, and four hydrogens on each face, which extra anions balance (two H₂O in an oxide). Restraints kept it within 21 Å, the anions apart, and each hydrogen on an anion near its face. That potential, with D3's dispersion, laid the sheet on the film and set the stack's height. Then r²SCAN+rVV10 relaxed its atoms for up to about eight steps at Γ, and r²SCAN at one other k-point lined up the sheet and the film's middle by the potentials at their atoms. The insulator's edges are medians over 6 cells of the glass alone, which PET-MAD quenched and r²SCAN relaxed. They are from PBE0 with 1/ε∞ of exact exchange, in one snapshot of PET-MAD's zero-point and 300 K vibrations. The sheet is cut from the 2H crystal, as r²SCAN+rVV10 relaxes that. Its edges are the free sheet's in HSE06, each moved as spin–orbit coupling moves r²SCAN's. The code is our DFT code, but for the crystal, the spin–orbit shifts and the glass's ε∞, which are VASP's.", "check_against_measurements": {"summary": "This method failed its check, against 20 barriers for holes by photoemission on MoS₂ and WS₂ of one or more layers. A change of insulator was 1.31 eV off (root mean square), where 0.5 was allowed and predicting no change gives 1.28. The values were 1.0 eV off, and the worst, one each of TiO₂ and ZnO, 2.5 eV. Three changes of channel on silica were 0.95 eV off, against 0.57. Six conduction edges by internal photoemission were from 0.4 eV too low to 1.4 eV too high. These figures are from before hydrogen was tethered to the anions in the melt. The channel's gap, which the barrier for electrons subtracts, is unchecked, as are the density, the permittivity and the bonds.", "properties": {}}, "caveats": ["The barriers rest on the dipoles of the film's faces, which the potential and the assumed amount of hydrogen set, and the standard errors leave that out. The potential feels no long-range field, and nothing keeps a film unpolarised. So a stack's barriers are for the film's middle, between faces whose own can differ by 2 eV. An insulator that is grown on a sheet may meet it quite differently, and its screening of the sheet's gap isn't included.", "A stack has a gap if r²SCAN gives it over 0.3 eV at its one k-point. The others are averaged in, and the mean is unsound if they are the majority.", "By our own rule, a cell is partly crystallised if its cations' strongest Bragg peak is over half a perfect crystal's. Glassy ones have 0.15 to 0.4 of it, and some lie between.", "The hybrid's gaps of these glasses can miss those of real films by about 2 eV either way. Silica's is 9.9 eV against a measured 8.9 (Afanas'ev and Stesmans, 2000).", "The quick quench leaves defects in some films, such as molecules of water, or silicon with under four anions."], "against_photoemission": "This very pair wasn't compared. In the check's HfO₂ on multilayer MoS₂, the barrier for holes is 0.19 eV above the median of 2 series of measurements (whose values span 0.2 eV). This design may miss by another amount.", "this_stack": {"electron_barrier_ev": 2.042, "hole_barrier_ev": 1.838, "r2scan_gap_at_one_k_point_ev": 2.122}, "mean_of_all_stacks": {"electron_barrier_ev": 1.877, "hole_barrier_ev": 2.002, "percent_with_a_gap": 100.0}, "partly_crystallised": false, "strongest_bragg_peak_of_the_cations": 0.212, "closest_pair_across_without_hydrogen": {"atoms": "S–O", "angstrom": 2.92}, "hydrogens_on_no_anion": 0, "oxygens_with_two_or_more_hydrogens": 2, "quench_ps": 14.1, "structure_from_learned_potential": {"lattice_angstrom": [[11.0, 0.0, 0.0], [-5.5, 9.526, 0.0], [0.0, 0.0, 24.789]], "sites_fractional": [["Mo", 0.1677, 0.6609, 0.0578], ["S", 0.8342, 0.3265, 0.9958], ["S", 0.835, 0.3292, 0.1209], ["Mo", 0.334, 0.9941, 0.0586], ["S", 0.0009, 0.6613, 0.9953], ["S", 0.0012, 0.6607, 0.1204], ["Mo", 0.1678, 0.1606, 0.059], ["S", 0.8359, 0.8292, 0.9955], ["S", 0.8339, 0.8266, 0.121], ["Mo", 0.3343, 0.4923, 0.0577], ["S", 0.002, 0.1611, 0.9964], ["S", 0.0014, 0.1618, 0.122], ["Mo", 0.5, 0.8264, 0.0584], ["S", 0.1671, 0.4931, 0.9953], ["S", 0.1687, 0.4949, 0.1206], ["Mo", 0.501, 0.3266, 0.0584], ["S", 0.1679, 0.9947, 0.9961], ["S", 0.1673, 0.9937, 0.1214], ["Mo", 0.6688, 0.66, 0.0573], ["S", 0.3341, 0.3253, 0.9957], ["S", 0.3351, 0.3279, 0.1214], ["Mo", 0.8351, 0.9948, 0.0591], ["S", 0.5011, 0.6604, 0.995], ["S", 0.502, 0.6582, 0.1194], ["Mo", 0.6677, 0.1618, 0.059], ["S", 0.3346, 0.8284, 0.9955], ["S", 0.3335, 0.827, 0.1209], ["Mo", 0.8345, 0.4936, 0.0578], ["S", 0.5011, 0.1603, 0.9961], ["S", 0.5005, 0.1608, 0.1216], ["Mo", 0.0014, 0.8277, 0.0583], ["S", 0.6675, 0.4923, 0.995], ["S", 0.6685, 0.4944, 0.1204], ["Mo", 0.0008, 0.3271, 0.0585], ["S", 0.6672, 0.9948, 0.9973], ["S", 0.6667, 0.9938, 0.1214], ["O", 0.8922, 0.4495, 0.6466], ["O", 0.8843, 0.4893, 0.3808], ["O", 0.6101, 0.7929, 0.4555], ["O", 0.2163, 0.2904, 0.407], ["O", 0.0256, 0.4207, 0.4476], ["Ga", 0.5117, 0.6406, 0.5123], ["Hf", 0.752, 0.4956, 0.3264], ["O", 0.4577, 0.5438, 0.5771], ["O", 0.2673, 0.9656, 0.6678], ["O", 0.3193, 0.6219, 0.4985], ["O", 0.6365, 0.5218, 0.3756], ["O", 0.3233, 0.9261, 0.5151], ["O", 0.2533, 0.1017, 0.5744], ["Ga", 0.9903, 0.5834, 0.4419], ["O", 0.8234, 0.5098, 0.4883], ["Hf", 0.2201, 0.8309, 0.725], ["O", 0.6094, 0.8041, 0.792], ["Hf", 0.2251, 0.9257, 0.4401], ["Hf", 0.9236, 0.5447, 0.5648], ["Ga", 0.2798, 0.3747, 0.5913], ["O", 0.6095, 0.3657, 0.6369], ["O", 0.0157, 0.0402, 0.3348], ["O", 0.1977, 0.9698, 0.3621], ["O", 0.8999, 0.6905, 0.307], ["O", 0.262, 0.5293, 0.7942], ["Hf", 0.0177, 0.9576, 0.7513], ["O", 0.8488, 0.8358, 0.7978], ["O", 0.0148, 0.1216, 0.7945], ["Hf", 0.2197, 0.4518, 0.4472], ["O", 0.5401, 0.8327, 0.3643], ["O", 0.0166, 0.3533, 0.3383], ["Hf", 0.9734, 0.8487, 0.3561], ["O", 0.4547, 0.947, 0.3], ["Ga", 0.8035, 0.7798, 0.5925], ["O", 0.1213, 0.6343, 0.6023], ["O", 0.5194, 0.1912, 0.7234], ["Ga", 0.8667, 0.604, 0.6842], ["O", 0.7088, 0.2268, 0.432], ["Ga", 0.4808, 0.5117, 0.2641], ["O", 0.3436, 0.3032, 0.648], ["O", 0.0735, 0.2143, 0.5954], ["Ga", 0.6259, 0.9863, 0.5749], ["O", 0.6703, 0.281, 0.3121], ["O", 0.2289, 0.6535, 0.2959], ["O", 0.7938, 0.3259, 0.5574], ["O", 0.858, 0.6479, 0.6089], ["O", 0.6976, 0.103, 0.7879], ["O", 0.6301, 0.0239, 0.5037], ["O", 0.1707, 0.7274, 0.4097], ["Hf", 0.5855, 0.8646, 0.2786], ["O", 0.8486, 0.2609, 0.2471], ["O", 0.2406, 0.3279, 0.5127], ["Hf", 0.1759, 0.3257, 0.7746], ["O", 0.155, 0.914, 0.7782], ["Hf", 0.0956, 0.5101, 0.6725], ["O", 0.9997, 0.8208, 0.4377], ["Hf", 0.4803, 0.1276, 0.332], ["O", 0.7526, 0.1695, 0.6725], ["Ga", 0.881, 0.3141, 0.3928], ["O", 0.0783, 0.6681, 0.5077], ["O", 0.5368, 0.8613, 0.6879], ["O", 0.038, 0.6373, 0.7162], ["Hf", 0.5084, 0.3613, 0.7032], ["Hf", 0.7986, 0.9872, 0.8107], ["Hf", 0.4572, 0.6732, 0.6419], ["O", 0.5455, 0.0937, 0.6002], ["O", 0.1562, 0.3119, 0.8655], ["O", 0.3725, 0.4144, 0.3249], ["Hf", 0.917, 0.1237, 0.6596], ["Hf", 0.5762, 0.0469, 0.7191], ["Hf", 0.0803, 0.1031, 0.5308], ["O", 0.6718, 0.7373, 0.6447], ["O", 0.4853, 0.7838, 0.2127], ["O", 0.4638, 0.8044, 0.5803], ["Ga", 0.2354, 0.1081, 0.6481], ["O", 0.132, 0.2549, 0.279], ["Hf", 0.8332, 0.8458, 0.4713], ["Hf", 0.6298, 0.9997, 0.4273], ["O", 0.2506, 0.5039, 0.6287], ["Hf", 0.3786, 0.2911, 0.4559], ["O", 0.2823, 0.6786, 0.6979], ["Hf", 0.2388, 0.1944, 0.3333], ["O", 0.6983, 0.5446, 0.7242], ["O", 0.9581, 0.898, 0.5491], ["O", 0.8153, 0.0439, 0.8852], ["O", 0.3326, 0.5146, 0.2341], ["O", 0.8185, 0.9786, 0.7206], ["O", 0.414, 0.2209, 0.3884], ["O", 0.0747, 0.0769, 0.6825], ["O", 0.487, 0.601, 0.7164], ["Hf", 0.326, 0.7741, 0.3557], ["O", 0.615, 0.46, 0.2525], ["O", 0.3989, 0.8881, 0.7678], ["Hf", 0.7076, 0.7439, 0.7269], ["O", 0.9249, 0.049, 0.4756], ["Ga", 0.413, 0.097, 0.5541], ["O", 0.785, 0.8031, 0.3894], ["O", 0.3201, 0.5847, 0.3814], ["Hf", 0.2671, 0.7349, 0.5452], ["O", 0.4325, 0.9775, 0.4066], ["O", 0.4602, 0.5091, 0.453], ["Ga", 0.7072, 0.2779, 0.6263], ["Hf", 0.9267, 0.1493, 0.3048], ["Ga", 0.7009, 0.3149, 0.493], ["O", 0.908, 0.7924, 0.7], ["O", 0.3331, 0.3079, 0.7557], ["O", 0.7036, 0.712, 0.5286], ["O", 0.7783, 0.9948, 0.2623], ["O", 0.5834, 0.6824, 0.3002], ["O", 0.3651, 0.1663, 0.2839], ["O", 0.7902, 0.0026, 0.6002], ["Hf", 0.2194, 0.4665, 0.3042], ["Hf", 0.4128, 0.7067, 0.7632], ["O", 0.2169, 0.0904, 0.4726], ["O", 0.7988, 0.1126, 0.3719], ["Hf", 0.5635, 0.6551, 0.3853], ["O", 0.5084, 0.2508, 0.5056], ["O", 0.0549, 0.3249, 0.708], ["H", 0.907, 0.3482, 0.2286], ["H", 0.7757, 0.271, 0.2678], ["H", 0.408, 0.685, 0.2156], ["H", 0.5658, 0.3606, 0.2441], ["H", 0.0803, 0.2288, 0.8821], ["H", 0.7713, 0.0305, 0.9199], ["H", 0.6697, 0.1445, 0.8159], ["H", 0.1881, 0.3899, 0.8901]]}, "structure_after_r2scan": {"lattice_angstrom": [[11.0, 0.0, 0.0], [-5.5, 9.526, 0.0], [0.0, 0.0, 24.789]], "sites_fractional": [["Mo", 0.1654, 0.628, 0.0571], ["S", 0.8326, 0.2946, 0.9945], ["S", 0.8323, 0.2947, 0.1201], ["Mo", 0.3323, 0.961, 0.0575], ["S", 0.9989, 0.6286, 0.9943], ["S", 0.9993, 0.6279, 0.1205], ["Mo", 0.1664, 0.1281, 0.0582], ["S", 0.8332, 0.7956, 0.9944], ["S", 0.8321, 0.7945, 0.1207], ["Mo", 0.3327, 0.4609, 0.0574], ["S", 0.0006, 0.1281, 0.995], ["S", 0.999, 0.128, 0.1211], ["Mo", 0.4984, 0.7939, 0.0574], ["S", 0.1659, 0.461, 0.9944], ["S", 0.1658, 0.4613, 0.1203], ["Mo", 0.4992, 0.2947, 0.0576], ["S", 0.1659, 0.9618, 0.9949], ["S", 0.166, 0.9608, 0.1209], ["Mo", 0.6662, 0.6282, 0.0571], ["S", 0.3323, 0.2939, 0.9947], ["S", 0.3335, 0.2957, 0.1211], ["Mo", 0.833, 0.9615, 0.0577], ["S", 0.4989, 0.6275, 0.9942], ["S", 0.4996, 0.6273, 0.1199], ["Mo", 0.6653, 0.1278, 0.0574], ["S", 0.3322, 0.7947, 0.9942], ["S", 0.3314, 0.7937, 0.1201], ["Mo", 0.8327, 0.4619, 0.0573], ["S", 0.4988, 0.1279, 0.9945], ["S", 0.499, 0.1277, 0.1207], ["Mo", 0.9992, 0.7949, 0.0577], ["S", 0.6657, 0.4611, 0.9943], ["S", 0.6663, 0.4618, 0.1202], ["Mo", 0.9995, 0.2944, 0.0575], ["S", 0.6655, 0.961, 0.995], ["S", 0.6653, 0.9611, 0.1202], ["O", 0.8933, 0.456, 0.6471], ["O", 0.8879, 0.4981, 0.3816], ["O", 0.6108, 0.8007, 0.456], ["O", 0.2184, 0.2979, 0.4075], ["O", 0.0274, 0.4318, 0.4509], ["Ga", 0.5126, 0.6473, 0.5119], ["Hf", 0.7605, 0.5092, 0.326], ["O", 0.4562, 0.552, 0.5768], ["O", 0.2685, 0.9722, 0.6686], ["O", 0.3207, 0.6304, 0.4978], ["O", 0.6446, 0.5365, 0.3745], ["O", 0.3242, 0.9347, 0.5158], ["O", 0.2539, 0.1101, 0.575], ["Ga", 0.992, 0.5951, 0.4427], ["O", 0.8248, 0.5178, 0.4893], ["Hf", 0.2192, 0.836, 0.7254], ["O", 0.6096, 0.8119, 0.7927], ["Hf", 0.226, 0.935, 0.4411], ["Hf", 0.9254, 0.5511, 0.565], ["Ga", 0.2794, 0.3811, 0.5917], ["O", 0.6113, 0.3753, 0.6384], ["O", 0.0165, 0.0512, 0.3337], ["O", 0.1983, 0.9838, 0.3639], ["O", 0.9056, 0.7051, 0.3077], ["O", 0.2607, 0.5371, 0.794], ["Hf", 0.0183, 0.9631, 0.7513], ["O", 0.8486, 0.8435, 0.798], ["O", 0.0141, 0.1264, 0.7927], ["Hf", 0.2203, 0.46, 0.4464], ["O", 0.5446, 0.8452, 0.3647], ["O", 0.0274, 0.3639, 0.344], ["Hf", 0.9753, 0.8617, 0.3569], ["O", 0.4577, 0.9588, 0.3005], ["Ga", 0.804, 0.7845, 0.5927], ["O", 0.1232, 0.636, 0.6017], ["O", 0.5157, 0.1989, 0.7237], ["Ga", 0.8663, 0.6096, 0.6845], ["O", 0.7102, 0.2356, 0.4331], ["Ga", 0.4862, 0.5245, 0.2651], ["O", 0.3444, 0.3107, 0.6487], ["O", 0.0732, 0.2227, 0.5957], ["Ga", 0.6251, 0.9941, 0.5757], ["O", 0.6732, 0.2921, 0.3127], ["O", 0.2351, 0.6669, 0.2956], ["O", 0.7931, 0.3323, 0.5583], ["O", 0.8615, 0.6558, 0.6092], ["O", 0.6941, 0.108, 0.7869], ["O", 0.6278, 0.0311, 0.5045], ["O", 0.1722, 0.7375, 0.4097], ["Hf", 0.5892, 0.8798, 0.2788], ["O", 0.8754, 0.3047, 0.2531], ["O", 0.2407, 0.3368, 0.5128], ["Hf", 0.1711, 0.3322, 0.775], ["O", 0.1531, 0.9172, 0.7789], ["Hf", 0.0969, 0.5175, 0.6728], ["O", 0.0001, 0.8287, 0.4383], ["Hf", 0.484, 0.1397, 0.3329], ["O", 0.7514, 0.1766, 0.6739], ["Ga", 0.886, 0.3247, 0.396], ["O", 0.0797, 0.6797, 0.5083], ["O", 0.5375, 0.8673, 0.6889], ["O", 0.0378, 0.6441, 0.7164], ["Hf", 0.5075, 0.3706, 0.704], ["Hf", 0.7981, 0.9949, 0.809], ["Hf", 0.4578, 0.6802, 0.6423], ["O", 0.5447, 0.1011, 0.6022], ["O", 0.1134, 0.3199, 0.8636], ["O", 0.3763, 0.4272, 0.3255], ["Hf", 0.917, 0.1316, 0.6603], ["Hf", 0.5714, 0.0539, 0.7187], ["Hf", 0.0804, 0.1113, 0.5311], ["O", 0.672, 0.7435, 0.6447], ["O", 0.4968, 0.7947, 0.2122], ["O", 0.4618, 0.8125, 0.5817], ["Ga", 0.2365, 0.1152, 0.6487], ["O", 0.1351, 0.268, 0.2794], ["Hf", 0.8342, 0.854, 0.4719], ["Hf", 0.6314, 0.0095, 0.4279], ["O", 0.2528, 0.5086, 0.6312], ["Hf", 0.3797, 0.2993, 0.4568], ["O", 0.2827, 0.6864, 0.6982], ["Hf", 0.2413, 0.2054, 0.3341], ["O", 0.699, 0.552, 0.7252], ["O", 0.9583, 0.9068, 0.5497], ["O", 0.8376, 0.0839, 0.8807], ["O", 0.3388, 0.5258, 0.2336], ["O", 0.8189, 0.9847, 0.7207], ["O", 0.4178, 0.2321, 0.3893], ["O", 0.0743, 0.0821, 0.6822], ["O", 0.4877, 0.6082, 0.7168], ["Hf", 0.329, 0.7839, 0.3563], ["O", 0.6219, 0.4752, 0.2535], ["O", 0.3985, 0.8957, 0.7675], ["Hf", 0.7077, 0.7506, 0.7272], ["O", 0.9262, 0.0571, 0.4755], ["Ga", 0.414, 0.1046, 0.5552], ["O", 0.7874, 0.816, 0.3898], ["O", 0.3226, 0.5952, 0.3813], ["Hf", 0.2682, 0.7422, 0.5448], ["O", 0.4332, 0.9868, 0.4074], ["O", 0.4618, 0.5171, 0.4524], ["Ga", 0.7081, 0.2862, 0.6276], ["Hf", 0.931, 0.1643, 0.3065], ["Ga", 0.7008, 0.3226, 0.4941], ["O", 0.9077, 0.7985, 0.7001], ["O", 0.3294, 0.3158, 0.7568], ["O", 0.704, 0.7179, 0.5289], ["O", 0.7787, 0.0201, 0.2615], ["O", 0.586, 0.696, 0.3006], ["O", 0.3682, 0.1772, 0.2849], ["O", 0.7896, 0.0119, 0.6009], ["Hf", 0.2227, 0.4787, 0.3033], ["Hf", 0.413, 0.7142, 0.7635], ["O", 0.2169, 0.0989, 0.4732], ["O", 0.8024, 0.1238, 0.3732], ["Hf", 0.5666, 0.6657, 0.385], ["O", 0.5083, 0.2582, 0.5067], ["O", 0.0521, 0.3302, 0.7084], ["H", 0.8518, 0.2822, 0.2153], ["H", 0.7884, 0.2935, 0.2715], ["H", 0.4191, 0.6957, 0.2145], ["H", 0.5755, 0.3765, 0.2441], ["H", 0.0229, 0.2403, 0.8754], ["H", 0.8106, 0.0683, 0.918], ["H", 0.6764, 0.159, 0.8145], ["H", 0.1361, 0.4014, 0.8852]]}, "definitions": "The barrier for holes is the channel's valence edge less the insulator's, and that for electrons is the insulator's conduction edge less the channel's. By our own rule, the glass's valence edge passes over one filled level for every 20 anions, which in oxides usually puts it 0.2 to 0.7 eV under the highest, and with nitrogen can put it further. Its conduction edge passes over up to as many empty levels that are spread over fewer than ten atoms.", "run_times": ["r²SCAN and HSE06 on the channel in our DFT code, 2 runs (3 to 12 atoms): 8 to 30 s each on 16 vCPUs (AMD EPYC, Intel Xeon).", "melt, quench and vibrations of the glass with PET-MAD, 6 runs (114 atoms): 1,248 to 3,515 s each on 4 vCPUs (AMD EPYC, Intel Xeon).", "r²SCAN relaxation of the glass in our DFT code, 6 runs (114 atoms): 141 to 385 s each on 16 vCPUs (AMD EPYC).", "levels of the glass in our DFT code, once with HSE06 and twice with dielectric-dependent PBE0, 6 runs (114 atoms): 635 to 1,113 s each on 16 vCPUs (AMD EPYC, Intel Xeon).", "melt and quench of the film with PET-MAD, 16 runs (126 atoms): 1,435 to 2,856 s each on 4 vCPUs (AMD EPYC, Intel Xeon).", "relaxation of the sheet on the film with PET-MAD and D3, 16 runs (162 atoms): 470 to 765 s each on 4 vCPUs (AMD EPYC).", "r²SCAN+rVV10 relaxation of the stack in our DFT code, 16 runs (162 atoms): 79 to 251 s each on 16 vCPUs (AMD EPYC, Intel Xeon)."]}